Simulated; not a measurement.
{"formula": "Sr4BiTe3", "space_group": "Pm-3m", "property": "orbital make-up of the electronic states", "method": {"name": "r²SCAN+rVV10, with Löwdin's projections of the states", "program": "our DFT code", "known_error": "In our tests on 61 crystals, our DFT code and VASP agreed within 0.05 eV on a centre and 1 point on a share nine times in ten, but another choice of orbitals often changes a share by 10 to 60% of itself, and typically moves a centre by 0.1 eV, or by 0.3 for an early metal's d and 0.7 for a metal's p."}, "notes": ["Our DFT code projects the states on free atoms' orbitals, made orthogonal by Löwdin's method, and our own script averages over energy, so counts and shares are approximate.", "The values leave out spin–orbit coupling."], "caution": "The crystal's structure or ground state is in some doubt; see the notes after the results.", "values": {"filled_shells": null, "shares_at_the_fermi_level_percent": null}, "structure": {"cell": {"a": 6.694}, "sites": [["Sr", "1a", 0, 0, 0], ["Sr", "3c", 0, 0.5, 0.5], ["Bi", "1b", 0.5, 0.5, 0.5], ["Te", "3d", 0.5, 0, 0]], "relaxed_in": "r²SCAN+rVV10", "starting_structure": "a calculated one from the Alexandria database"}, "ground_state": {"method": "r²SCAN+rVV10", "program": "our DFT code", "energy_above_hull_meV_per_atom": 105, "magnetic_order": "ferromagnetic", "kind_of_order_is_decided_in_this_method": false}, "notes_on_the_results": {"notes": ["A run for this analysis departs from the ground state's: a moment differs by 0.23 μB. So one of the two isn't converged, or they are in different states. For that reason its figures, which follow, don't count as the crystal's values. Filled states per atom, of the shells that this analysis covers, with their centre, and in brackets their mean energies around the 10% and the 90% mark: Bi 6s, 1.8 electrons at −9.52 eV (−9.67 to −9.35); Bi 6p, 4.5 electrons at −0.57 eV (−1.93 to −0.12); Te 5s, 1.8 electrons at −10.04 eV (−10.22 to −9.92); Te 5p, 5.4 electrons at −1.62 eV (−2.45 to −0.89). Energies are from the Fermi level, and states are counted down to −17 eV. A shell may have gaps between its marks, and a little weight in a distant band can pull either one far out.", "A run for this analysis departs from the ground state's: a moment differs by 0.23 μB. So one of the two isn't converged, or they are in different states. For that reason its figures, which follow, don't count as the crystal's values. States at the Fermi level, per eV and per atom of each element: Sr 4d 0.190, Bi 6s 0.004, Bi 6p 2.782, Te 5s 0.002 and Te 5p 0.250. So the states there are 17% Sr 4d, 63% Bi 6p, 17% Te 5p and 2% in other orbitals. The d shell of Sr is wide enough to take in part of its neighbours' states, so its share can be too high. All the states, of both spins, per eV and atom: 0.551 at the Fermi level. Below it they average 0.682 over 0.3 eV and 1.081 over 1.5 eV, and above it 0.355 and 0.084. Within 1.5 eV of the Fermi level, and averaged over about 0.1 eV, that density is highest (2.31) at −1.30 eV, and stays above half of that from −1.58 to −1.12 eV, which reaches beyond those 1.5 eV. It is lowest (0.000) at +1.25 eV.", "The remaining notes are on the crystal's structure and ground state.", "The magnetic order is undecided, since the lowest states are too close to rank with confidence. DFT often gives a metal weak moments that the real one lacks, so this one's may not be real.", "Spin–orbit coupling takes the ground state's density of states at the Fermi level from 0.55 to 0.36 per eV per atom. So large a change may come from a sharp peak, and is then unreliable."]}, "run_times": {"this_property": ["Our DFT code, r²SCAN+rVV10 single point with density of states, 4 runs (8 atoms, 10×10×10 k-mesh for the density of states, spin-polarised): from 21 s (8×8×8 k-mesh) to 54 s (6×6×6 k-mesh) on 16 vCPUs, summing to 2.5 min.", "Of these, the runs added for the analysis of the shells (methods run: r²SCAN+rVV10) used 20 vCPU-minutes.", "Of these, the runs added for the analysis of the Fermi level (methods run: r²SCAN+rVV10) used 19 vCPU-minutes.", "A calculation may also rest on runs that weren't added for it."]}}